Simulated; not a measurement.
{"formula": "LaRhCN", "space_group": "P4/nmm", "property": "electric field gradients and quadrupole couplings", "method": {"name": "r²SCAN", "program": "dft", "known_error": "In our tests on 74 crystals, 83 quadrupole couplings of various elements lay typically 10% from the measured ones, and within 25% four times in five, though small ones can be far off."}, "notes": ["The gradients are for atoms at rest. Vzz is the tensor's principal value of largest size. A coupling is the size of eQVzz/h, for the isotope's tabulated quadrupole moment Q (Stone, IAEA, INDC(NDS)-0833, 2021)."], "caution": "Some of these results are doubtful; see the notes after them.", "structure": {"origin_choice": 2, "cell": {"a": 3.791, "c": 7.575}, "sites": [["La", "2c", 0.25, 0.25, 0.3249], ["Rh", "2a", 0.75, 0.25, 0], ["C", "2c", 0.25, 0.25, 0.8433], ["N", "2c", 0.25, 0.25, 0.663]], "relaxed_in": "r²SCAN", "starting_structure": "a calculated one from the Alexandria database"}, "values": {"sites": {"La": {"Vzz_1e21_V_per_m2": -7.6, "asymmetry": 0.0, "isotope": "139La", "quadrupole_coupling_size_MHz": 37.9, "highest_NQR_line_MHz": 8.12}, "Rh": {"Vzz_1e21_V_per_m2": 4.57, "asymmetry": 0.0}, "C": {"Vzz_1e21_V_per_m2": -2.0, "asymmetry": 0.0}, "N": {"Vzz_1e21_V_per_m2": 1.15, "asymmetry": 0.0, "Vzz_axis": "along c (towards a neighbouring C)", "isotope": "14N", "quadrupole_coupling_size_MHz": 0.566, "highest_NQR_line_MHz": 0.425}}}, "ground_state": {"method": "r²SCAN", "program": "dft", "energy_above_hull_meV_per_atom": 63, "magnetic_order": "none"}, "notes_on_the_results": {"notes": ["By Löwdin's projections, N's p orbital along the axis of Vzz holds 1.27 electrons, and the two across it 1.39 each on average. These counts move charge from anions to cations, so they compare only between sites with like neighbours, and to about 0.03 electron. In our tests an imbalance of under 0.2 electron followed the gradient poorly.", "At La, Rh and C, a coarser mesh of k-points may change the gradient by up to a quarter, or by 0.04 × 10²¹ V/m² where it is small."]}, "run_times": {"this_property": ["r²SCAN single point with electric field gradients (8 atoms, 3,584 k-points): 11 s on 16 vCPUs (AMD EPYC).", "r²SCAN single point with electric field gradients (8 atoms, 1,690 k-points): 23 s on 4 vCPUs (Intel Xeon).", "r²SCAN single point (8 atoms, 810 k-points): 24 s on 4 vCPUs (Intel Xeon).", "Together these used 6.1 vCPU-minutes."]}}